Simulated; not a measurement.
{"formula": "Sr2CuO2Br", "space_group": "R-3m", "property": "point defect", "of": {"defect": "Co on Cu's site"}, "method": {"name": "r²SCAN supercell at one k-point, searched from several starting structures in PBEsol, corrected for its size, and set against HSE06's band edges", "program": "VASP 6.6.1, with our DFT code for the band edges and the permittivity, and pydefect 0.10.1 for the correction", "known_error": "Twenty-nine levels of Ti to Cu, nearly all in tetrahedral semiconductors, were 0.2 eV from measured ones on average, but both in gaps of over 3.5 eV were 0.8 too high; formation energies were 0.5 eV off for Schottky and Frenkel pairs, nearly all in halides, and a like calculation of neutral oxygen vacancies was 0.8 eV off."}, "notes": ["Only the nearest neighbours are listed, so longer bonds may be left out.", "The remaining notes are on the crystal's structure and ground state.", "r²SCAN puts Cu's and Ag's filled d levels too high, so such a compound's gap is typically 0.8 to 1.5 eV too narrow, and can close."], "caution": "Some of these results are doubtful; see the notes after them.", "values": {"stable_charges": null, "transition_levels": null, "formation_energy_with_fermi_level_at_valence_band_top_eV": null, "formation_energy_with_fermi_level_in_mid_gap_eV": null}, "structure": {"cell": {"a": 4.043, "c": 28.322}, "sites": [["Sr", "6c", 0, 0, 0.2475], ["Cu", "3a", 0, 0, 0], ["O", "6c", 0, 0, 0.0633], ["Br", "3b", 0, 0, 0.5]], "relaxed_in": "r²SCAN", "starting_structure": "a measured one from the Crystallography Open Database"}, "ground_state": {"method": "r²SCAN", "program": "our DFT code", "energy_above_hull_meV_per_atom": 0, "magnetic_order": "none"}, "notes_on_the_results": {"notes": ["Charges from +4 to −2 were calculated, in a supercell of 48 atoms whose images lie 10.7 Å apart. There, at one mean-value k-point, away from Γ, VASP relaxed 30 defect structures with PBEsol, and then, with r²SCAN, the best at each charge that the defect held. A relaxation stops, often at its first step in the second functional, once it is predicted to gain under 4 meV more in the first or 8 meV in the second, and that gain is counted. One that runs out of steps may have up to 50 meV left. The size correction (after Kumagai and Oba) uses a static permittivity of 7.4.", "The band edges are HSE06's, by our DFT code, 4.2 eV apart. Aligned by the mean electrostatic potential, HSE06's valence-band top lies 1.10 eV below r²SCAN's, and its conduction-band bottom 0.23 eV above r²SCAN's, whose gap is 2.85 eV with the supercell's settings. Unless it is said below, a deep level stays put while those edges move, so its depth changes by that edge's shift.", "The defect's levels aren't settled, since at a charge of +4 a run didn't finish or didn't settle.", "The study goes on without counting those runs of the defect, so none of the numbers below is settled. That leaves no calculated state at a charge of +4, though one there may be stable. It may lie far lower, so any formation energy below may be far too high, and any charge beyond those that were calculated is a guess. As the Fermi level rises through the gap, the defect's charge goes from +1 to 0. (+1/0) lies 1.27 eV above the valence-band top and 2.91 eV below the conduction-band bottom.", "At a charge of +1, with three unpaired electrons and 84% of the atoms' spin on one Co, it has 2 O at 1.73 Å, where Cu had 2 O at 1.79 Å. At a charge of 0, with two unpaired electrons and 91% of the atoms' spin on one Co, it has 2 O at 1.77 Å, where Cu had 2 O at 1.79 Å.", "Formation energy, not settled: 0.60 eV with the Fermi level in mid-gap (−0.67 eV at the valence-band top and 0.60 eV at the conduction-band bottom), under the conditions of growth that favour the defect most, with chemical potentials, counted from the elements at 0 K, of −0.58 eV for Co and 0.00 eV for Cu, in equilibrium with elemental Cu, solid SrO from the Materials Project, solid Sr₄OBr₆ from the Materials Project and solid Sr₁₂Co₁₀O₂₇ from the Materials Project. Where the energy is below zero, the defect would form until it had moved the Fermi level.", "At a charge of +1 the defect can capture an electron from the conduction-band bottom, which frees 2.91 eV. Its luminescence isn't settled, since its levels aren't, so these numbers are only for information. The atoms then move, by 2.7 amu^½ Å in mass-weighted distance, and give 0.61 eV to phonons, so the emission peaks at 2.30 eV. Of that relaxation, 0.27 eV is the correction for the cell's size, mostly for the ions' polarisation beyond it. The motion and its forces are only those within the cell. By the forces that set off that motion, the phonons' mean energy is 48 meV, and so the Huang–Rhys factor is 13. That makes the band 0.40 eV wide at half its height in the cold, and 0.47 eV at 300 K. The two states' parabolas cross 2.1 eV up, which is the classical barrier to capture without light. Any error in HSE06's gap passes into these energies.", "At a charge of +4 and +3 at least one starting structure didn't settle, or rearranged the whole cell, and is left out. Where Co has a partly filled d or f shell, its levels are less sure, since r²SCAN misplaces such a shell."]}, "run_times": {"this_property": ["Our DFT code, r²SCAN single point (6 atoms, 100 k-points): 4 s on 4 vCPUs (AMD EPYC).", "Our DFT code, HSE06 single point with band energies (6 atoms, 100 k-points, bands at 1 k-point): 21 s on 16 vCPUs (AMD EPYC).", "Our DFT code, r²SCAN single point with band energies (6 atoms, 144 k-points, bands at 4 k-points): 4 s on 4 vCPUs (AMD EPYC).", "Our DFT code, r²SCAN DFPT Γ-point phonons, permittivity and Born charges with their ground state (6 atoms, 121 k-points, further k-points of its own for the field's response): 15 s on 16 vCPUs (AMD EPYC).", "pydefect, finite-size charge corrections, 29 runs: 2 to 3 s each on 4 vCPUs, summing to 67 s.", "Its runs, timed or not, include those on the perfect crystal, and any on an element, but not those behind its hull of competing phases."]}}